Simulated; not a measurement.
{"formula": "Sr8Ag2N", "space_group": "C2/m", "property": "magnetic moments under pressure", "method": {"name": "r²SCAN+rVV10, from cells of slightly less and more volume with the shape and atoms relaxed, at 0 K", "program": "dft", "known_error": "In our tests of r²SCAN on three strongly magnetic metals, the net moment's fall with pressure was within 12% of the measured one in two of them, but three times too small in YFe₂, and in 29 crystals whose d ln m/d ln V was 1 or more, another meta-GGA found no magnetic order in half, and typically differed by a factor of two in the rest."}, "notes": ["Its molecules, chains or layers are only weakly bound to one another, so the modulus, and any slope per GPa, is rough."], "caution": "The crystal's structure or ground state is in some doubt; see the notes after the results.", "values": {"log_moment_slope_with_log_volume": -0.31, "hydrostatic_bulk_modulus_GPa": 18.5}, "structure": {"cell": {"a": 14.301, "b": 7.539, "c": 8.116, "beta": 90.42}, "sites": [["Sr", "4i", 0.1869, 0, 0.9048], ["Sr", "4i", 0.3048, 0, 0.4063], ["Sr", "8j", 0.0365, 0.2358, 0.2185], ["Ag", "4i", 0.098, 0, 0.5373], ["N", "2a", 0, 0, 0]], "relaxed_in": "r²SCAN+rVV10", "starting_structure": "a calculated one from the Alexandria database"}, "ground_state": {"method": "r²SCAN+rVV10", "program": "dft", "energy_above_hull_meV_per_atom": 58, "magnetic_order": "ferromagnetic", "kind_of_order_is_decided_in_this_method": false}, "notes_on_the_results": {"notes": ["With 2% less and more volume (steps of 0.02 in ln V), and the shape and atoms relaxed, in the same magnetic order, the pressure changes by +0.39 and −0.35 GPa, which is a bulk modulus of 18.5 GPa. Each 1% of volume changes a by 0.35%, b by 0.41% and c by 0.24%, and the angles too.", "The integral of the spin density's size, which is 0.25 μB per atom, changes by +0.52% when squeezed and by −0.71% when stretched, so d ln m/d ln V is −0.31. The net moment changes by +0.007 and −0.014 μB per formula unit.", "The remaining notes are on the crystal's structure and ground state.", "The magnetic order is undecided, since no order with opposed spins was tried. DFT often gives a metal weak moments that the real one lacks, so this one's may not be real."]}, "run_times": {"this_property": ["r²SCAN+rVV10 relaxation in a fixed cell, 7 runs (11 atoms, 240 k-points, spin-polarised): from 1.7 min (1 step) to 4.0 min (3 steps) on 16 vCPUs (Intel Xeon), summing to 17 min."]}}